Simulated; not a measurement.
{"formula": "Cu2CdGeTe3S", "space_group": "Cm", "property": "infrared spectrum", "method": {"name": "r²SCAN+rVV10, from the harmonic vibrations at Γ and the Born charges, with the response to a field in r²SCAN", "program": "dft", "known_error": "In our tests of r²SCAN on 200 measured infrared and Raman lines of 41 crystals, half of the frequencies were within 1.6% and nine in ten within 7%, soft ones worst, but no intensity was compared with a measurement."}, "notes": ["By symmetry, the optical modes are 12A′ + 9A″, seen in both Raman and infrared spectra.", "Only a few kinds of bond are examined in naming a mode's motion, so it may also stretch others.", "The lines are at their harmonic, transverse frequencies. Stability away from Γ wasn't calculated. Intensities are areas, averaged over directions and for a mole of the formula as it's written. A relative one has the largest as 100. Brackets give the direction of the field that is absorbed. Only the main shares of the kinetic energy are given.", "The remaining notes are on the crystal's structure and ground state.", "The ground state's two gaps alone don't show whether spin–orbit coupling has inverted the bands.", "r²SCAN+rVV10 puts Cu's and Ag's filled d levels too high, so such a compound's gap is typically 0.6 to 1.1 eV too narrow, and can close."], "caution": "Some of these results are doubtful; see the notes after them.", "structure": {"cell": {"a": 8.445, "b": 8.477, "c": 7.086, "beta": 125.56}, "sites": [["Cu", "4b", 0, 0.2242, 0], ["Cd", "2a", 0.4713, 0, 0.4572], ["Ge", "2a", 0.0076, 0, 0.4664], ["Te", "2a", 0.6253, 0, 0.1921], ["Te", "4b", 0.1309, 0.2377, 0.7524], ["S", "2a", 0.0962, 0, 0.2144]], "relaxed_in": "r²SCAN+rVV10", "starting_structure": "a calculated one from the Open Quantum Materials Database"}, "values": {"infrared_active_lines": 21, "strongest_line_cm-1": null}, "ground_state": {"method": "r²SCAN+rVV10", "program": "dft", "energy_above_hull_meV_per_atom": 34, "magnetic_order": "none"}, "notes_on_the_results": {"notes": ["In r²SCAN+rVV10 the least direct gap is only 0.26 eV, under our limit of 0.3 eV, below which the response to a field may not be converged. So the spectrum's numbers are only as calculated, and none but the number of lines counts as a value.", "The second strongest line, at 266 cm⁻¹, is 82% as strong as the strongest, so a small error could make them change places.", "The Born charges, as means over directions and each element's atoms, are 0.81 for Cu, 2.43 for Cd, 2.44 for Ge, −1.37 for Te and −2.38 for S. A line's dipole needn't follow from the mean Born charges, since their principal values run from −2.18 to −0.57 for Te and from −3.39 to −1.62 for S.", "The highest longitudinal wave lies at 329 cm⁻¹.", "Spin–orbit coupling may invert the bands, and these values, which leave it out, could then be far off."]}, "run_times": {"this_property": ["r²SCAN+rVV10 finite-difference Γ-point phonons with their ground state (8 atoms, 200 k-points): 3.9 min on 16 vCPUs (AMD EPYC).", "r²SCAN DFPT permittivity and Born charges with their ground state (8 atoms, 200 k-points, further k-points of its own for the field's response): 2.9 min on 16 vCPUs (AMD EPYC).", "Together these used 1.8 vCPU-hours."]}}